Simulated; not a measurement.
{"formula": "LaMnRu", "space_group": "Imma", "property": "relaxed structure and formation energy", "method": {"name": "r²SCAN", "program": "dft", "known_error": "On magnetic metals in our tests, it missed measured formation enthalpies by 0.08 eV per atom and volumes by 2% on average. Its competing phases and elements may have used any of our builds. Put on one zero, their energies agreed within 0.13 meV per atom in nine of ten, but about one magnetic run in fifty ended in another state."}, "notes": ["A learned potential took the relaxation's first steps, and DFT finished it. No distortion of lower symmetry was looked for, except any that an order of spins or orbitals brings, so the crystal may be unstable against one.", "The hull is built from a list of measured and predicted phases of these elements, in the same method. Most of those were relaxed by a learned potential and then loosely by DFT, which in a few left the potential's cell as it was.", "In our tests the cohesive energies of 22 transition metals missed by 0.4 eV per atom on average, and a compound carries its elements' errors in proportion.", "The states at the Fermi level are averaged over about 0.1 eV.", "Our list of phases has no other structure of this formula, so none was compared.", "r²SCAN can give a metal moments that are too large, or that the real one lacks, and can choose the wrong order.", "r²SCAN's large moments on Mn made several metals' volumes over 5% too large in our tests."], "caution": "Some of these results are doubtful; see the notes after them.", "structure": {"cell": {"a": 6.021, "b": 5.868, "c": 6.826}, "sites": [["La", "4e", 0, 0.25, 0.6609], ["Mn", "4c", 0.25, 0.25, 0.25], ["Ru", "4a", 0, 0, 0]], "relaxed_in": "r²SCAN", "before_relaxation": {"source": "a calculated one from the Alexandria database", "space_group": "Imma", "cell": {"a": 5.465, "b": 5.521, "c": 7.51}, "sites": [["La", "4e", 0, 0.25, 0.632], ["Mn", "4c", 0.25, 0.25, 0.25], ["Ru", "4a", 0, 0, 0]]}}, "values": {"formation_energy_eV_per_atom": -0.159, "energy_above_hull_meV_per_atom": 72, "cohesive_energy_eV_per_atom": 4.64, "band_gap_eV": 0.0, "states_at_fermi_level_per_eV_per_atom": 0.68, "unenhanced_sommerfeld_coefficient_mJ_per_K2_per_mol_of_atoms": 1.6, "density_g_per_cm3": 8.12, "volume_Å3_per_atom": 20.1, "magnetic_order": "antiferromagnetic", "kind_of_order_is_decided_in_this_method": false, "net_moment_μB_per_formula_unit": 0.0, "dimensions_of_bonding": 3, "is_polar": false, "nearest_neighbours_Å": {"Mn–Ru": 2.71, "La–Ru": 2.74}, "neighbours": {"La": "6 Ru (2 at 2.74 and 4 at 3.52 Å, the nearest two 65° apart), 6 Mn (2 at 3.18 and 4 at 3.35 Å) and 4 La (2 at 3.25 and 2 at 3.67 Å)", "Mn": "4 Ru at 2.71 Å, 2 Mn at 3.01 Å and 6 La (2 at 3.18 and 4 at 3.35 Å) [distorted icosahedron]", "Ru": "4 Mn at 2.71 Å, 6 La (2 at 2.74 and 4 at 3.52 Å) and 2 Ru at 2.93 Å [distorted icosahedron]"}, "lowest_mixture_of_other_formulas": [{"formula": "La2Ru", "space_group": "Pnma", "share_of_atoms": 0.5, "formation_energy_eV_per_atom": -0.319, "structure_is_from": "OQMD"}, {"formula": "Mn3Ru", "space_group": "P4/mmm", "share_of_atoms": 0.333, "formation_energy_eV_per_atom": -0.151, "structure_is_from": "our own calculations"}, {"formula": "MnRu", "space_group": "Pm-3m", "share_of_atoms": 0.167, "formation_energy_eV_per_atom": -0.122, "structure_is_by_analogy": true}], "energy_above_that_mixture_meV_per_atom": 72}, "notes_on_the_results": {"notes": ["The formation energy is relative to double hcp La, antiferromagnetic δ-Mn (lower in r²SCAN than its usual form) and hcp Ru.", "The magnetic order is undecided, since the lowest states are too close to rank with confidence."]}, "run_times": {"relaxation_and_ground_state": ["The learned potential PET-OMat, first guess at the structure, which DFT may not use (6 atoms): 19 s on 4 vCPUs (AMD EPYC).", "r²SCAN single point, 16 runs (spin-polarised): from 16 s (6 atoms, 72 k-points) to 59 s (6 atoms, 9×9×9 k-mesh) on 4 vCPUs (Intel Xeon), summing to 8.6 min.", "r²SCAN single point, 10 runs (spin-polarised): from 9 s (12 atoms, 128 k-points, light settings) to 46 s (12 atoms, 192 k-points, light settings) on 16 vCPUs, summing to 4.0 min.", "r²SCAN relaxation, 4 runs (spin-polarised): from 7 s (6 atoms, 288 k-points, 4 steps) to 70 s (24 atoms, 100 k-points, 5 steps) on 16 vCPUs, summing to 2.1 min.", "r²SCAN single point with band energies (6 atoms, 9×9×9 k-mesh, bands at 476 k-points, spin-polarised): 29 s on 16 vCPUs (AMD EPYC).", "Together these used 2.3 vCPU-hours."]}}